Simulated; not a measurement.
{"formula": "MgSiAs2", "space_group": "I-42d", "property": "point defect", "of": {"defect": "Al on Si's site"}, "method": {"name": "r²SCAN supercell at one k-point, searched from several starting structures in PBEsol, corrected for its size, and set against HSE06's band edges", "program": "VASP 6.6.1, with our DFT code for the band edges and the permittivity, and pydefect 0.10.1 for the correction", "known_error": "Twenty-four acceptors' levels were 0.26 eV from measured ones on average, and mostly too deep, and localised holes were up to 0.8 eV too deep; formation energies were 0.5 eV off for Schottky and Frenkel pairs, nearly all in halides, and a like calculation of neutral oxygen vacancies was 0.8 eV off."}, "notes": ["Charges from +1 to −1 were calculated, in a supercell of 48 atoms whose images lie 10.8 Å apart. There, at one k-point, VASP relaxed six defect structures with PBEsol, and then, with r²SCAN, the best at each charge that the defect held. A relaxation stops, often at its first step in the second functional, once it is predicted to gain under 4 meV more in the first or 8 meV in the second, and that gain is counted. One that runs out of steps may have up to 50 meV left. The size correction (after Kumagai and Oba) uses a static permittivity of 10.7 to 11.0 by axis.", "The remaining notes are on the crystal's structure and ground state.", "The gap in r²SCAN is typically 20 to 30% too narrow, by our tests."], "caution": "Some of these results are doubtful; see the notes after them.", "structure": {"cell": {"a": 5.917, "c": 10.686}, "sites": [["Mg", "4a", 0, 0, 0], ["Si", "4b", 0, 0, 0.5], ["As", "8d", 0.2865, 0.25, 0.125]], "relaxed_in": "r²SCAN", "starting_structure": "a calculated one from the Materials Project"}, "values": {"host_band_gap_eV": 1.81, "stable_charges": [0, -1], "further_charges_may_be_stable": true, "transition_levels": [{"charges": "0/-1", "above_valence_band_eV": 0.13, "below_conduction_band_eV": 1.68}], "formation_energy_with_fermi_level_at_valence_band_top_eV": {"0": 1.13, "-1": 1.26}, "formation_energy_with_fermi_level_in_mid_gap_eV": 0.35, "growth_for_these_energies": {"favours_the_defect": "most", "chemical_potentials_from_elements_at_0_K_eV": {"Al": -1.19, "Si": -0.28}, "in_equilibrium_with": ["solid Mg₃As₂ from the Materials Project", "solid AlAs from the Materials Project", "solid MgAs₄ from the Materials Project"]}, "unpaired_electrons": {"0": 1, "-1": 0}}, "ground_state": {"method": "r²SCAN", "program": "our DFT code", "energy_above_hull_meV_per_atom": 0, "magnetic_order": "none"}, "notes_on_the_results": {"notes": ["Aligned by the mean electrostatic potential, HSE06's valence-band top lies 0.22 eV below r²SCAN's, and its conduction-band bottom 0.07 eV above r²SCAN's, whose gap is 1.52 eV with the supercell's settings. Unless it is said below, a deep level stays put while those edges move, so its depth changes by that edge's shift.", "At the level (0/−1) the hole is localised on a pair of As that were 3.87 Å apart, though it is at the point of spreading. Its energy is taken from the orbital that it empties, in the distorted cell with that orbital filled, since r²SCAN would spread it out, and moves with the valence-band top from r²SCAN to HSE06. In our tests holes that spread this far over their neighbours came out 0.2 to 0.3 eV too deep in a cell of the usual size. It isn't known whether the defect can turn positive, since no starting structure put a second hole into the first one's distortion.", "At a charge of −1, it has 4 As at 2.43 Å, where Si had 4 As at 2.36 Å. At a charge of 0 the defect has the localised hole. It is shared by two As, which close from 3.87 to 3.62 Å and hold 34% and 15% of its orbital.", "These further numbers aren't settled. The distortion that traps the hole costs 0.43 eV, so that its light would peak at 1.25 eV.", "With the Fermi level less than 0.55 eV below the conduction-band bottom its energy is below zero, so it would form until it had pushed the Fermi level back.", "At a charge of 0 the hole is no deeper than so loose a carrier can come out too deep, so it may not be localised at all. Only the nearest neighbours are listed, so longer bonds may be left out."]}, "run_times": {"this_property": ["Our DFT code, r²SCAN single point (8 atoms, 75 k-points): 7 s on 4 vCPUs (Intel Xeon).", "Our DFT code, HSE06 single point with band energies (8 atoms, 75 k-points, bands at 3 k-points): 53 s on 16 vCPUs (Intel Xeon).", "Our DFT code, r²SCAN single point with band energies (8 atoms, 5×5×5 k-mesh, bands at 4 k-points): 11 s on 4 vCPUs (Intel Xeon).", "Our DFT code, r²SCAN DFPT Γ-point phonons, permittivity and Born charges with their ground state (8 atoms, 75 k-points, 144-point k-mesh for the field's response in a reduced basis): 3.8 min on 16 vCPUs (Intel Xeon).", "pydefect, finite-size charge corrections, 9 runs: 2 to 4 s each on 4 vCPUs, summing to 25 s.", "Its runs, timed or not, include those on the perfect crystal, and any on an element, but not those behind its hull of competing phases."]}}